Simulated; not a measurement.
{"property": "XPS core-level shifts at a defect", "host": "zinc-blende BAs", "formula": "BAs", "space_group": "F-43m", "defect": "Be on a site of B next to an interstitial H", "symbol": "Be_B–H_i(0)", "charge": 0, "series": ["Core-level shifts of Be in zinc-blende BAs", "Core-level shifts of the host's atoms around a guest on a site of B next to an interstitial H in zinc-blende BAs"], "method": "Every value is calculated by DFT, and not measured, in the plane-wave PAW program VASP 6.6.1. The cell has 216 sites, on a lattice from r²SCAN in our DFT code, with one mean-value k-point, a cutoff of 320 eV and the PAW files As_GW, B_GW, Be_GW and H. The start is the lowest state of this charge in an earlier search of many sites, shapes and spins, in r²SCAN and HSE06. Its relaxation is in the meta-GGA r²SCAN, as a closed shell. That state's bonds, charges and core levels are used to choose at most three atoms, within 5.5 Å of the defect. On that structure, r²SCAN, the screened hybrid HSE06 and the GGA PBEsol give each one's binding energy as the difference of two total energies (ΔSCF), without and with a whole core hole. Its electron leaves the cell, the valence electrons relax, and the atoms and the other core electrons are held. The hole has no spin, and there is no spin–orbit coupling. Such an energy holds a constant of the PAW file, so only its shift is given, from a reference in the same supercell. Our own code aligns each cell with the perfect one by its far atoms' core levels, and takes out the potential of a charged defect's images, as Kumagai and Oba's point charges (Phys. Rev. B 89, 195205) in the crystal's calculated static permittivity. The warm-ups start from neutral atoms' density, which in a charged cell draws a harmless warning from VASP's mixer (BRMIX).", "definitions": "A positive shift is to a higher binding energy. It's that between two peaks of one sample, with one Fermi level, in the limit of few defects. A defect that moves the Fermi level also moves all the peaks together, which isn't counted. A charged defect's own potential is counted, with no screening by free carriers or by a nearby defect of the other sign. The initial-state part is from the Kohn–Sham core level in the ground state, and the screening part is the rest, which is negative where the electrons screen the hole better than at the reference. The final state is the one that an SCF with a closed shell reached, and there are no satellites, widths or intensities. Few atoms lie beside a dilute defect, so a shift doesn't show that its peak could be seen. A small v is a vacancy.", "lab_check": "This method missed its lab check, whose mark was a mean miss of 25%. On 36 shifts of a host's atom with one or two known bonds changed, r²SCAN's mean miss was 0.63 eV, or 56% of the measured shifts' mean size (59% in HSE06 and 52% in PBEsol). Of the 34 that were measured at 0.3 eV or more, it gave 33 the right sign and 1 almost no shift, but it gave the smaller shift of Si–H in silicon the wrong sign. All are lines of O, C, Si, Ge or As, so no metal's line was checked, and none was measured at a lone defect in a bulk crystal. They are of the same bond at a surface, at an interface or in a film, where its strain, screening and charge differ. Our shift was too large in 13 of the 14 where our defect was charged (mostly O–H), and too small in 15 of the 22 where it was neutral. On 6 shifts between two forms of a guest, mostly in heavily doped or implanted samples, r²SCAN's mean miss was 2.55 eV (89%), with every sign right. Most of that miss is from two shifts in SiO₂ between forms of opposite charge, which it made about 2.5 times too large.", "known_error": "In our tests in r²SCAN, a cell about twice as large moved 35 shifts at 16 charged defects by a mean 0.02 eV (1.5% of their mean size) and at most 0.08, and 12 shifts at 6 neutral ones by a mean 0.04 eV (6%) and at most 0.15, at a deep defect in silicon. A cutoff of 600 eV with harder PAW files for the light elements moved 20 shifts by a mean 0.01 eV (0.7%). Like atoms' core levels in the perfect cells differ by up to 0.04 eV, and mostly by under 0.01, so a shift of under 0.1 eV means little. Searching 61 defects again, with three times the random moves, found a lower state at 7 of their 183 stable charges (4%).", "notes": ["H has no core level.", "With one k-point, atoms that should be alike beside a deep defect in silicon can differ in their places and shifts, and the most shifted of them is the one given. This host has shown the same error.", "For Be 1s, r²SCAN's initial-state shifts are rough, and so are its screening parts. The whole shifts aren't affected.", "This PAW file for As freezes the shallow 3d shell that holds the hole, which can put its shifts off, above all beside O or F. "], "lines": [{"line": "Be 1s", "atom": "Be2", "which": "the defect's own Be", "neighbours_in_r²SCAN": "1 H at 1.40 Å and 4 As at 2.10 to 2.44 Å", "against": "the line of Be_B(-1) in the same crystal", "shift_eV": {"r²SCAN": 1.26, "HSE06": 1.26, "PBEsol": 1.18}, "agreement_between_methods": "The three methods agree on the sign. They span 0.08 eV, or 6% of their mean size.", "parts_in_r²SCAN_eV": {"initial_state": 1.2, "screening": 0.06}, "alignment_and_images_included_in_r²SCAN_eV": 0.3, "reference_sites_in_r²SCAN": [{"neighbours": "4 As at 2.13 to 2.14 Å"}]}, {"line": "As 3d", "atom": "As3", "which": "an As that is bonded to H, and is on or near a site of its own, 1.6 Å from the nearest part of the defect", "neighbours_in_r²SCAN": "1 H at 1.63 Å, 3 B at 2.06 to 2.07 Å and 1 Be at 2.44 Å", "against": "the line of As in the perfect crystal", "shift_eV": {"r²SCAN": 0.41, "HSE06": 0.46, "PBEsol": 0.38}, "agreement_between_methods": "The three methods agree on the sign. They span 0.08 eV, or 19% of their mean size.", "parts_in_r²SCAN_eV": {"initial_state": 0.53, "screening": -0.12}, "alignment_and_images_included_in_r²SCAN_eV": 0.01, "reference_sites_in_r²SCAN": [{"neighbours": "4 B at 2.07 Å"}]}, {"line": "As 3d", "atom": "As6", "which": "of the As at and around the defect, the one with the largest initial-state shift, which is on or near a site of its own, 2.1 Å from the nearest part of the defect", "neighbours_in_r²SCAN": "3 B at 2.05 to 2.06 Å and 1 Be at 2.10 Å", "against": "the line of As in the perfect crystal", "shift_eV": {"r²SCAN": -0.5, "HSE06": -0.5, "PBEsol": -0.46}, "agreement_between_methods": "The three methods agree on the sign. They span 0.04 eV, or 8% of their mean size.", "parts_in_r²SCAN_eV": {"initial_state": -0.55, "screening": 0.05}, "alignment_and_images_included_in_r²SCAN_eV": 0.01, "reference_sites_in_r²SCAN": [{"neighbours": "4 B at 2.07 Å"}]}], "structure_in_r²SCAN": {"shape": "One H lies between the sites, with 1 Be at 1.40 Å and 1 As at 1.63 Å. One Be lies on a 4-fold site of B, with 1 H at 1.40 Å and 4 As at 2.10 to 2.44 Å. Those two atoms are 1.40 Å apart.", "largest_force_eV_per_Å": 0.03, "triplet_above_the_closed_shell_at_this_structure_and_k_point_eV": 1.79, "nearest_and_most_shifted_atoms": {"columns": "atom, x, y and z (Å from the defect's middle), and initial-state shift (eV; As 3d, B 1s and Be 1s) from its own site in the perfect crystal, or for one of the defect's own atoms from its reference", "rows": ["H1 -0.679 0.116 -0.115 –", "Be2 0.679 -0.116 0.115 +1.20", "As3 -0.791 1.262 -1.263 +0.53", "As4 -0.694 -1.322 1.321 -0.22", "As5 1.791 -1.305 -1.215 -0.55", "As6 1.791 1.214 1.304 -0.55", "B7 -1.897 2.394 0.048 +0.10", "B8 -1.897 -0.049 -2.395 +0.10", "B9 -1.861 -0.060 2.463 +0.01", "B10 -1.861 -2.464 0.059 +0.01", "As11 -3.050 1.142 1.246 +0.08", "As12 -3.050 -1.247 -1.143 +0.08", "B13 2.958 -2.462 0.034 -0.06", "B14 2.958 -0.035 2.461 -0.06", "B15 0.556 -2.477 2.476 -0.02", "B16 2.968 -0.069 -2.365 -0.08", "B17 0.587 2.353 -2.354 +0.33", "As18 -0.653 3.540 -3.541 +0.16"]}, "references": {"Be_B(-1)": "One Be lies on a 4-fold site of B, with 4 As at 2.13 to 2.14 Å."}, "primitive_cell_Å": ["2.3922 -2.3922 0.0000", "-2.3922 0.0000 -2.3922", "2.3922 2.3922 0.0000"], "supercell_matrix": [[-3, 0, 3], [-3, 0, -3], [-3, -6, -3]], "nearest_image_Å": 14.4}, "run_times": ["r²SCAN relaxation in VASP, with core levels and a triplet's single point, 2 runs (216 to 217 atoms): 532 to 655 s each on 16 vCPUs (AMD EPYC, Intel Xeon).", "r²SCAN relaxation of the perfect cell in VASP, with core levels (216 atoms): 388 s on 16 vCPUs (AMD EPYC).", "r²SCAN single point in VASP, and its Bader charges in critic2 (216 atoms): 219 s on 16 vCPUs (Intel Xeon).", "r²SCAN single points without a core hole and with each, in VASP, from a semilocal warm-up, 3 runs (216 to 217 atoms): 298 to 607 s each on 16 vCPUs (AMD EPYC, Intel Xeon).", "HSE06 single point without a core hole, in VASP, from a semilocal warm-up, 3 runs (216 to 217 atoms): 762 to 1,084 s each on 16 vCPUs (AMD EPYC, Intel Xeon).", "HSE06 single point with a core hole, in VASP, from a semilocal warm-up, 5 runs (216 to 217 atoms): 546 to 799 s each on 16 vCPUs (AMD EPYC, Intel Xeon).", "PBEsol single points without a core hole and with each, in VASP, from a semilocal warm-up, 3 runs (216 to 217 atoms): 149 to 307 s each on 16 vCPUs (AMD EPYC, Intel Xeon).", "PBEsol single point without a core hole, in VASP, from a semilocal warm-up (216 atoms): 89 s on 16 vCPUs (AMD EPYC)."]}